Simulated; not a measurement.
{"series": "elimination from an adsorbed fragment, as the reaction changes (crystal: Si; face: (110); cover of the other sites: H; site: two bonded surface atoms; site's atoms: Ge and Ge)", "what_changes": "the reaction", "about": "These values are gathered from the members' own records, and the series may have further members that aren't given here. A pair of members is compared in the methods that have both. The methods disagree on it if two put it in opposite orders, each by more than any stated margin, and it's otherwise too close to tell if one is within that margin. Signs are counted likewise. A percentage is null where the mean size is within the margin. Agreement between methods doesn't show that they're right.", "quantities": [{"quantity": "the barrier from the lowest earlier minimum on the surface to the saddle, in eV", "methods_and_checks": ["Plane-wave PAW DFT on slabs in the DFT code, with no zero-point terms. A learned potential proposed the structures, r²SCAN+rVV10 converged them, and any other method is a single point on those. This sort of step hasn't been checked against measurements. Where 17 of our saddles' energies from the gas were set against experiments, mostly for small molecules on silicon and metals, r²SCAN+rVV10 was off by 0.38 eV on average (70% of their mean size), and too low in 16. On the same structures the error was 0.30 eV (55%) in rev-vdW-DF2, 0.28 eV (51%) in RPBE. RPBE has no dispersion term, so can put a state that dispersion binds, as it does a large adsorbed molecule, far too high. The methods' agreement is therefore also counted without it. A value “on a cluster” is a hybrid's on the slab, corrected to the named method on a cluster that is cut from it, and so isn't independent of that hybrid's."], "members": [{"member": "GeH₃* + H* → GeH₂* + H₂(g), at two bonded surface atoms (Ge–GeH₃ and Ge–H)", "note": "Its own record lists a doubt.", "r²SCAN+rVV10": 1.99, "CCSD(T) on a cluster": 2.26, "HSE06-D3(BJ)": 1.98, "rev-vdW-DF2": 1.65, "RPBE": 1.75, "ωB97M-V on a cluster": 2.28}, {"member": "GeH₃* → GeH* + H₂(g), at two bonded surface atoms (Ge–GeH₃ and Ge–H)", "note": "Its own record lists a doubt.", "r²SCAN+rVV10": 1.75, "CCSD(T) on a cluster": 1.93, "HSE06-D3(BJ)": 1.79, "rev-vdW-DF2": 1.56, "RPBE": 1.61, "ωB97M-V": 1.89}, {"member": "Ge₂H₅* → GeH* + GeH₄(g), at two bonded surface atoms (Ge–Ge₂H₅ and Ge–H)", "note": "Only a part of the step has a saddle."}, {"member": "SiH₂CH₃* → SiH* + CH₄(g), at two bonded surface atoms (Ge–SiH₂CH₃ and Ge–H)", "r²SCAN+rVV10": 2.76, "CCSD(T) on a cluster": 2.93, "HSE06-D3(BJ)": 2.82, "rev-vdW-DF2": 2.58, "RPBE": 2.62, "ωB97M-V": 2.95}, {"member": "SiH₂Cl* + H* → SiH₂* + HCl(g), at two bonded surface atoms (Ge–SiH₂Cl and Ge–H)", "note": "The path rises with no saddle."}, {"member": "SiH₂Cl* → SiH* + HCl(g), at two bonded surface atoms (Ge–SiH₂Cl and Ge–H)", "r²SCAN+rVV10": 2.74, "CCSD(T) on a cluster": 3.11, "HSE06-D3(BJ)": 2.76, "rev-vdW-DF2": 2.47, "RPBE": 2.5, "ωB97M-V": 3.1}, {"member": "SiH₃* + H* → SiH₂* + H₂(g), at two bonded surface atoms (Ge–SiH₃ and Ge–H)", "note": "Its own record lists a doubt.", "r²SCAN+rVV10": 2.28, "CCSD(T) on a cluster": 2.58, "HSE06-D3(BJ)": 2.26, "rev-vdW-DF2": 1.98, "RPBE": 2.08, "ωB97M-V on a cluster": 2.61}, {"member": "SiH₃* → SiH* + H₂(g), at two bonded surface atoms (Ge–SiH₃ and Ge–H)", "r²SCAN+rVV10": 2.13, "CCSD(T) on a cluster": 2.31, "HSE06-D3(BJ)": 2.15, "rev-vdW-DF2": 2.02, "RPBE": 2.05, "ωB97M-V": 2.25}, {"member": "Si₂H₅* → SiH* + SiH₄(g), at two bonded surface atoms (Ge–Si₂H₅ and Ge–H)", "note": "The path rises with no saddle."}, {"member": "SnH₃* → SnH* + H₂(g), at two bonded surface atoms (Ge–SnH₃ and Ge–H)", "note": "Its own record lists a doubt.", "r²SCAN+rVV10": 1.37, "CCSD(T) on a cluster": 1.5, "HSE06-D3(BJ)": 1.43, "rev-vdW-DF2": 1.19, "RPBE": 1.25, "ωB97M-V": 1.59}], "agreement": {"margin": 0.03, "all methods but CCSD(T) on a cluster and RPBE and ωB97M-V on a cluster": {"on_each_member's_sign": {"agree": 7, "disagree": 0}, "on_each_pair's_order": {"agree": 19, "disagree": 2}}, "all methods": {"on_each_member's_sign": {"agree": 7, "disagree": 0}, "on_each_pair's_order": {"agree": 19, "disagree": 2}}, "HSE06-D3(BJ) against r²SCAN+rVV10": {"on_each_member's_sign": {"agree": 7, "disagree": 0}, "on_each_pair's_order": {"agree": 20, "disagree": 0, "too_close_to_tell": 1}, "mean_difference": 0.0243, "mean_absolute_difference_as_percent_of_the_mean_size": 1.5, "mean_absolute_difference_in_changes_between_members_as_percent_of_their_mean_size": 6.2}, "rev-vdW-DF2 against r²SCAN+rVV10": {"on_each_member's_sign": {"agree": 7, "disagree": 0}, "on_each_pair's_order": {"agree": 19, "disagree": 1, "too_close_to_tell": 1}, "mean_difference": -0.224, "mean_absolute_difference_as_percent_of_the_mean_size": 10.5, "mean_absolute_difference_in_changes_between_members_as_percent_of_their_mean_size": 15.8}, "ωB97M-V against r²SCAN+rVV10": {"on_each_member's_sign": {"agree": 5, "disagree": 0}, "on_each_pair's_order": {"agree": 9, "disagree": 0, "too_close_to_tell": 1}, "mean_difference": 0.206, "mean_absolute_difference_as_percent_of_the_mean_size": 9.6, "mean_absolute_difference_in_changes_between_members_as_percent_of_their_mean_size": 14.9}, "CCSD(T) on a cluster against r²SCAN+rVV10": {"on_each_member's_sign": {"agree": 7, "disagree": 0}, "on_each_pair's_order": {"agree": 20, "disagree": 0, "too_close_to_tell": 1}, "mean_difference": 0.229, "mean_absolute_difference_as_percent_of_the_mean_size": 10.7, "mean_absolute_difference_in_changes_between_members_as_percent_of_their_mean_size": 16.6}, "RPBE against r²SCAN+rVV10": {"on_each_member's_sign": {"agree": 7, "disagree": 0}, "on_each_pair's_order": {"agree": 19, "disagree": 0, "too_close_to_tell": 2}, "mean_difference": -0.166, "mean_absolute_difference_as_percent_of_the_mean_size": 7.7, "mean_absolute_difference_in_changes_between_members_as_percent_of_their_mean_size": 12.1}, "ωB97M-V on a cluster against r²SCAN+rVV10": {"on_each_member's_sign": {"agree": 2, "disagree": 0}, "on_each_pair's_order": {"agree": 1, "disagree": 0}, "mean_difference": 0.31, "mean_absolute_difference_as_percent_of_the_mean_size": 14.5, "mean_absolute_difference_in_changes_between_members_as_percent_of_their_mean_size": 13.8}}}, {"quantity": "the largest rise on the whole way from the reactants to the products, any desorption included, in eV", "methods_and_checks": ["Plane-wave PAW DFT on slabs in the DFT code, with no zero-point terms. A learned potential proposed the structures, r²SCAN+rVV10 converged them, and any other method is a single point on those. This sort of step hasn't been checked against measurements. Where 17 of our saddles' energies from the gas were set against experiments, mostly for small molecules on silicon and metals, r²SCAN+rVV10 was off by 0.38 eV on average (70% of their mean size), and too low in 16. On the same structures the error was 0.30 eV (55%) in rev-vdW-DF2, 0.28 eV (51%) in RPBE. RPBE has no dispersion term, so can put a state that dispersion binds, as it does a large adsorbed molecule, far too high. The methods' agreement is therefore also counted without it. A value “on a cluster” is a hybrid's on the slab, corrected to the named method on a cluster that is cut from it, and so isn't independent of that hybrid's."], "members": [{"member": "GeH₃* + H* → GeH₂* + H₂(g), at two bonded surface atoms (Ge–GeH₃ and Ge–H)", "note": "Its own record lists a doubt.", "r²SCAN+rVV10": 1.99, "CCSD(T) on a cluster": 2.26, "HSE06-D3(BJ)": 1.98, "rev-vdW-DF2": 1.65, "RPBE": 1.75, "ωB97M-V on a cluster": 2.28}, {"member": "GeH₃* → GeH* + H₂(g), at two bonded surface atoms (Ge–GeH₃ and Ge–H)", "note": "Its own record lists a doubt.", "r²SCAN+rVV10": 1.75, "CCSD(T) on a cluster": 1.93, "HSE06-D3(BJ)": 1.79, "rev-vdW-DF2": 1.56, "RPBE": 1.61, "ωB97M-V": 1.89}, {"member": "Ge₂H₅* → GeH* + GeH₄(g), at two bonded surface atoms (Ge–Ge₂H₅ and Ge–H)", "r²SCAN+rVV10": 1.62, "CCSD(T) on a cluster": 1.71, "HSE06-D3(BJ)": 1.64, "rev-vdW-DF2": 1.32, "RPBE": 1.37, "ωB97M-V": 1.64}, {"member": "SiH₂CH₃* → SiH* + CH₄(g), at two bonded surface atoms (Ge–SiH₂CH₃ and Ge–H)", "r²SCAN+rVV10": 2.76, "CCSD(T) on a cluster": 2.93, "HSE06-D3(BJ)": 2.82, "rev-vdW-DF2": 2.58, "RPBE": 2.62, "ωB97M-V": 2.95}, {"member": "SiH₂Cl* + H* → SiH₂* + HCl(g), at two bonded surface atoms (Ge–SiH₂Cl and Ge–H)", "note": "No saddle was found. Its own record lists a doubt.", "r²SCAN+rVV10": 2.86, "CCSD(T) on a cluster": 3.08, "HSE06-D3(BJ)": 2.88, "rev-vdW-DF2": 2.47, "RPBE": 2.25, "ωB97M-V on a cluster": 3.07}, {"member": "SiH₂Cl* → SiH* + HCl(g), at two bonded surface atoms (Ge–SiH₂Cl and Ge–H)", "r²SCAN+rVV10": 2.98, "CCSD(T) on a cluster": 3.11, "HSE06-D3(BJ)": 2.91, "rev-vdW-DF2": 2.66, "RPBE": 2.5, "ωB97M-V": 3.1}, {"member": "SiH₃* + H* → SiH₂* + H₂(g), at two bonded surface atoms (Ge–SiH₃ and Ge–H)", "note": "Its own record lists a doubt.", "r²SCAN+rVV10": 2.28, "CCSD(T) on a cluster": 2.58, "HSE06-D3(BJ)": 2.26, "rev-vdW-DF2": 1.98, "RPBE": 2.08, "ωB97M-V on a cluster": 2.61}, {"member": "SiH₃* → SiH* + H₂(g), at two bonded surface atoms (Ge–SiH₃ and Ge–H)", "r²SCAN+rVV10": 2.13, "CCSD(T) on a cluster": 2.31, "HSE06-D3(BJ)": 2.15, "rev-vdW-DF2": 2.02, "RPBE": 2.05, "ωB97M-V": 2.25}, {"member": "Si₂H₅* → SiH* + SiH₄(g), at two bonded surface atoms (Ge–Si₂H₅ and Ge–H)", "note": "No saddle was found.", "r²SCAN+rVV10": 2.07, "CCSD(T) on a cluster": 2.2, "HSE06-D3(BJ)": 2.12, "rev-vdW-DF2": 1.81, "RPBE": 1.59, "ωB97M-V": 2.13}, {"member": "SnH₃* → SnH* + H₂(g), at two bonded surface atoms (Ge–SnH₃ and Ge–H)", "note": "Its own record lists a doubt.", "r²SCAN+rVV10": 1.37, "CCSD(T) on a cluster": 1.5, "HSE06-D3(BJ)": 1.43, "rev-vdW-DF2": 1.19, "RPBE": 1.25, "ωB97M-V": 1.59}], "agreement": {"margin": 0.03, "all methods but CCSD(T) on a cluster and RPBE and ωB97M-V on a cluster": {"on_each_member's_sign": {"agree": 10, "disagree": 0}, "on_each_pair's_order": {"agree": 41, "disagree": 2, "too_close_to_tell": 2}}, "all methods": {"on_each_member's_sign": {"agree": 10, "disagree": 0}, "on_each_pair's_order": {"agree": 38, "disagree": 4, "too_close_to_tell": 3}}, "HSE06-D3(BJ) against r²SCAN+rVV10": {"on_each_member's_sign": {"agree": 10, "disagree": 0}, "on_each_pair's_order": {"agree": 43, "disagree": 0, "too_close_to_tell": 2}, "mean_difference": 0.017, "mean_absolute_difference_as_percent_of_the_mean_size": 1.7, "mean_absolute_difference_in_changes_between_members_as_percent_of_their_mean_size": 7.2}, "rev-vdW-DF2 against r²SCAN+rVV10": {"on_each_member's_sign": {"agree": 10, "disagree": 0}, "on_each_pair's_order": {"agree": 43, "disagree": 2}, "mean_difference": -0.257, "mean_absolute_difference_as_percent_of_the_mean_size": 11.8, "mean_absolute_difference_in_changes_between_members_as_percent_of_their_mean_size": 16.2}, "ωB97M-V against r²SCAN+rVV10": {"on_each_member's_sign": {"agree": 7, "disagree": 0}, "on_each_pair's_order": {"agree": 21, "disagree": 0}, "mean_difference": 0.124, "mean_absolute_difference_as_percent_of_the_mean_size": 5.9, "mean_absolute_difference_in_changes_between_members_as_percent_of_their_mean_size": 11.7}, "CCSD(T) on a cluster against r²SCAN+rVV10": {"on_each_member's_sign": {"agree": 10, "disagree": 0}, "on_each_pair's_order": {"agree": 43, "disagree": 1, "too_close_to_tell": 1}, "mean_difference": 0.18, "mean_absolute_difference_as_percent_of_the_mean_size": 8.3, "mean_absolute_difference_in_changes_between_members_as_percent_of_their_mean_size": 11.9}, "RPBE against r²SCAN+rVV10": {"on_each_member's_sign": {"agree": 10, "disagree": 0}, "on_each_pair's_order": {"agree": 40, "disagree": 3, "too_close_to_tell": 2}, "mean_difference": -0.274, "mean_absolute_difference_as_percent_of_the_mean_size": 12.6, "mean_absolute_difference_in_changes_between_members_as_percent_of_their_mean_size": 32.1}, "ωB97M-V on a cluster against r²SCAN+rVV10": {"on_each_member's_sign": {"agree": 3, "disagree": 0}, "on_each_pair's_order": {"agree": 3, "disagree": 0}, "mean_difference": 0.277, "mean_absolute_difference_as_percent_of_the_mean_size": 11.6, "mean_absolute_difference_in_changes_between_members_as_percent_of_their_mean_size": 13.8}}}, {"quantity": "the reaction energy, in eV", "methods_and_checks": ["Plane-wave PAW DFT on slabs in the DFT code, with no zero-point terms. A learned potential proposed the structures, r²SCAN+rVV10 converged them, and any other method is a single point on those. This sort of step hasn't been checked against measurements. Where 17 of our saddles' energies from the gas were set against experiments, mostly for small molecules on silicon and metals, r²SCAN+rVV10 was off by 0.38 eV on average (70% of their mean size), and too low in 16. On the same structures the error was 0.30 eV (55%) in rev-vdW-DF2, 0.28 eV (51%) in RPBE. RPBE has no dispersion term, so can put a state that dispersion binds, as it does a large adsorbed molecule, far too high. The methods' agreement is therefore also counted without it. A value “on a cluster” is a hybrid's on the slab, corrected to the named method on a cluster that is cut from it, and so isn't independent of that hybrid's."], "members": [{"member": "GeH₃* + H* → GeH₂* + H₂(g), at two bonded surface atoms (Ge–GeH₃ and Ge–H)", "note": "Its own record lists a doubt.", "r²SCAN+rVV10": 1.46, "HSE06-D3(BJ)": 1.54, "rev-vdW-DF2": 1.32, "RPBE": 1.19}, {"member": "GeH₃* → GeH* + H₂(g), at two bonded surface atoms (Ge–GeH₃ and Ge–H)", "note": "Its own record lists a doubt.", "r²SCAN+rVV10": 1.3, "HSE06-D3(BJ)": 1.27, "rev-vdW-DF2": 0.97, "RPBE": 0.92, "ωB97M-V": 1.36}, {"member": "Ge₂H₅* → GeH* + GeH₄(g), at two bonded surface atoms (Ge–Ge₂H₅ and Ge–H)", "r²SCAN+rVV10": 1.62, "CCSD(T) on a cluster": 1.71, "HSE06-D3(BJ)": 1.64, "rev-vdW-DF2": 1.32, "RPBE": 1.06, "ωB97M-V": 1.64}, {"member": "SiH₂CH₃* → SiH* + CH₄(g), at two bonded surface atoms (Ge–SiH₂CH₃ and Ge–H)", "r²SCAN+rVV10": 1.81, "HSE06-D3(BJ)": 1.79, "rev-vdW-DF2": 1.56, "RPBE": 1.35, "ωB97M-V": 1.96}, {"member": "SiH₂Cl* + H* → SiH₂* + HCl(g), at two bonded surface atoms (Ge–SiH₂Cl and Ge–H)", "note": "Its own record lists a doubt.", "r²SCAN+rVV10": 2.39, "HSE06-D3(BJ)": 2.44, "rev-vdW-DF2": 2.26, "RPBE": 1.95}, {"member": "SiH₂Cl* → SiH* + HCl(g), at two bonded surface atoms (Ge–SiH₂Cl and Ge–H)", "r²SCAN+rVV10": 2.9, "HSE06-D3(BJ)": 2.84, "rev-vdW-DF2": 2.59, "RPBE": 2.36, "ωB97M-V": 3.02}, {"member": "SiH₃* + H* → SiH₂* + H₂(g), at two bonded surface atoms (Ge–SiH₃ and Ge–H)", "note": "Its own record lists a doubt.", "r²SCAN+rVV10": 1.53, "HSE06-D3(BJ)": 1.62, "rev-vdW-DF2": 1.44, "RPBE": 1.3}, {"member": "SiH₃* → SiH* + H₂(g), at two bonded surface atoms (Ge–SiH₃ and Ge–H)", "r²SCAN+rVV10": 2.04, "HSE06-D3(BJ)": 2.02, "rev-vdW-DF2": 1.76, "RPBE": 1.71, "ωB97M-V": 2.19}, {"member": "Si₂H₅* → SiH* + SiH₄(g), at two bonded surface atoms (Ge–Si₂H₅ and Ge–H)", "r²SCAN+rVV10": 2.07, "CCSD(T) on a cluster": 2.2, "HSE06-D3(BJ)": 2.12, "rev-vdW-DF2": 1.81, "RPBE": 1.59, "ωB97M-V": 2.13}, {"member": "SnH₃* → SnH* + H₂(g), at two bonded surface atoms (Ge–SnH₃ and Ge–H)", "note": "Its own record lists a doubt.", "r²SCAN+rVV10": 0.56, "CCSD(T) on a cluster": 0.6, "HSE06-D3(BJ)": 0.56, "rev-vdW-DF2": 0.31, "RPBE": 0.27, "ωB97M-V": 0.72}], "agreement": {"margin": 0.03, "all methods but RPBE and CCSD(T) on a cluster": {"on_each_member's_sign": {"agree": 10, "disagree": 0}, "on_each_pair's_order": {"agree": 42, "disagree": 2, "too_close_to_tell": 1}}, "all methods": {"on_each_member's_sign": {"agree": 10, "disagree": 0}, "on_each_pair's_order": {"agree": 42, "disagree": 3}}, "HSE06-D3(BJ) against r²SCAN+rVV10": {"on_each_member's_sign": {"agree": 10, "disagree": 0}, "on_each_pair's_order": {"agree": 43, "disagree": 0, "too_close_to_tell": 2}, "mean_difference": 0.016, "mean_absolute_difference_as_percent_of_the_mean_size": 2.4, "mean_absolute_difference_in_changes_between_members_as_percent_of_their_mean_size": 8.1}, "rev-vdW-DF2 against r²SCAN+rVV10": {"on_each_member's_sign": {"agree": 10, "disagree": 0}, "on_each_pair's_order": {"agree": 42, "disagree": 1, "too_close_to_tell": 2}, "mean_difference": -0.234, "mean_absolute_difference_as_percent_of_the_mean_size": 13.2, "mean_absolute_difference_in_changes_between_members_as_percent_of_their_mean_size": 12.9}, "ωB97M-V against r²SCAN+rVV10": {"on_each_member's_sign": {"agree": 7, "disagree": 0}, "on_each_pair's_order": {"agree": 20, "disagree": 0, "too_close_to_tell": 1}, "mean_difference": 0.103, "mean_absolute_difference_as_percent_of_the_mean_size": 5.9, "mean_absolute_difference_in_changes_between_members_as_percent_of_their_mean_size": 7.7}, "RPBE against r²SCAN+rVV10": {"on_each_member's_sign": {"agree": 10, "disagree": 0}, "on_each_pair's_order": {"agree": 42, "disagree": 2, "too_close_to_tell": 1}, "mean_difference": -0.398, "mean_absolute_difference_as_percent_of_the_mean_size": 22.5, "mean_absolute_difference_in_changes_between_members_as_percent_of_their_mean_size": 18.7}, "CCSD(T) on a cluster against r²SCAN+rVV10": {"on_each_member's_sign": {"agree": 3, "disagree": 0}, "on_each_pair's_order": {"agree": 3, "disagree": 0}, "mean_difference": 0.0867, "mean_absolute_difference_as_percent_of_the_mean_size": 6.1, "mean_absolute_difference_in_changes_between_members_as_percent_of_their_mean_size": 6.0}}}]}